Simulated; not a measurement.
{"fragment": "CH3C(N)N", "formula": "C2H3N2", "face": "CoAl(110)", "about": "Part of a network of reactions for the thermal atomic layer deposition of CoAl on itself. The slab was cut from the crystal at rev-vdW-DF2's lattice (a = 2.839 Å), and is 6.2 Å thick, with its lowest 50% of atoms held and Al and Co outermost. It's the face that NiAl and RhAl have lowest in rev-vdW-DF2, and its surface energy is 5% above that of CoAl's own lowest, (210), at the middle of the film's range of chemical potentials. In rev-vdW-DF2's tests of this slab with Cl, CO and an adatom, a finer k-mesh than the energies' moved an energy of adsorption by up to 0.02 eV (0.8%), a wider cell (where the site was the same) by 0.006 eV (0.3%), and more held layers by 0.04 eV (1.9%), where the percentages are of those energies' mean size. The clean slab has no moment in rev-vdW-DF2, but r²SCAN+rVV10 has a magnetic state that is 41 meV an atom lower, which isn't used.", "method": "Plane-wave PAW DFT. rev-vdW-DF2 made the structures and vibrations, from starts that learned potentials proposed, and r²SCAN+rVV10, optB88-vdW and RPBE are single points on those structures. optB88-vdW is close kin to rev-vdW-DF2, so their agreement shows little, and RPBE has no dispersion, so it binds large fragments too weakly. A star marks what is adsorbed. Each fragment is alone in its cell on a clean face, where a film that grows is crowded and rough. Energies are electronic, with no zero-point energy unless they say so. The slab is Al32Co32, with its lowest 32 atoms held, in a cell of 0.91 nm² by 22.5 Å, with a dipole correction. Its k-mesh is 2×2 shifted for structures and 3×3 shifted for energies, which are extrapolated from a Gaussian smearing of 0.2 eV. Each energy had a search for lower electronic states. rev-vdW-DF2's also tested for a magnet, and the other methods have spin only where it found one. Free molecules and solids were relaxed in rev-vdW-DF2 too, in cells and meshes of their own, and each method has one cutoff for them and the slab. Atoms count as bonded within 1.22 times the sum of their covalent radii plus 0.1 Å, and hollows of different stacking aren't told apart. Wavenumbers are with the slab held still, so by the reduced mass the stretch of a bond to one of its atoms is too low, by up to about half where that atom is much the lighter.", "search": "The learned potential PET-MAD relaxed 112 starts, which were made by docking it at random sites. It then tried 64 changes to the lowest. Another learned potential relaxed 144 more starts. DFT relaxed 2 of the proposed structures.", "known_errors": ["Against 9 binding energies of H, O and small molecules on Ru, Rh and Ir, derived from measurements, the mean absolute error was 0.33 eV (29% of the mean size) in rev-vdW-DF2, 0.49 (43%) in r²SCAN+rVV10, 0.33 (29%) in optB88-vdW and 0.29 (25%) in RPBE. In rev-vdW-DF2, all of them were too strong. RPBE's error is mostly that of NH₃ and two alkanes, which it binds too weakly or not at all. In rev-vdW-DF2, 7 differences between them of over 0.2 eV (0.61 on average) were 25% off, and 100% had the right sign. So rev-vdW-DF2 missed our pass mark (0.2 eV and 25%, with differences under 50% off and 85% right in sign). Trends between faces are barely tested. No measured case had a halogen, a precursor or a large ligand, or was on Mo or a compound.", "A random 75 early fragments were searched again, about three times as hard and from another seed. In rev-vdW-DF2 that found a state over 0.1 eV lower (3% of a mean formation energy) in 6 of them, by at most 0.8 eV. The larger ones among them had had about 50 to 65 starts on PET-MAD, where later ones have 112."], "first_starts_that_became_something_else_on_PET-MAD": {"cyclo[C(CH3)NN]*": 2}, "formation_energy_eV": {"reaction": "2 CH4(g) + 2 NH3(g) → CH3C(N)N* + 5.5 H2(g)", "rev-vdW-DF2": 1.73, "r²SCAN+rVV10": 2.02, "optB88-vdW": 1.62, "RPBE": 3.25, "range": "1.63 eV, 76% of their mean size (0.40 eV without RPBE)", "signs": "agree"}, "in_rev-vdW-DF2": {"bonded": "C to 1 Co; N to 2 Al and 1 Co; N to 1 Al and 2 Co", "bonds_to_the_slab_Å": {"C5–Co(s)": [1.99], "N6–Al(s)": [1.93, 1.98], "N6–Co(s)": [2.0], "N7–Al(s)": [1.9], "N7–Co(s)": [1.92, 2.05]}, "own_bonds_Å": {"C1–H2": 1.1, "C1–H3": 1.1, "C1–H4": 1.1, "C1–C5": 1.5, "C5–N6": 1.38, "C5–N7": 1.38}, "bader_charge_e": -2.1, "bader_charges_e": {"C1": 0.03, "H2": 0.03, "H3": 0.02, "H4": 0.03, "C5": 0.74, "N6": -1.59, "N7": -1.37}, "work_function_eV": {"clean": 5.0, "with_it": 4.48}, "d_band_centre_of_the_bonded_atoms_when_clean_eV": -0.72, "largest_move_of_a_slab_atom_Å": 0.26, "wavenumbers_cm-1": "130 170 195 305 352 402 418 546 561 652 885 965 1003 1183 1290 1353 1416 1422 2934 2999 3036", "poses_and_their_eV_above_it_on_the_structures_mesh": [["C to 1 Co; N to 2 Al and 1 Co; N to 1 Al and 2 Co", 0.0], ["C to 1 Co; N to 1 Al and 2 Co (×2)", 0.23]], "structure_Å": "C1 0.00 0.00 2.92; H2 0.01 -0.62 3.83; H3 -0.91 0.61 2.93; H4 0.89 0.65 2.95; C5 0.04 -0.90 1.73; N6 1.23 -1.40 1.23; N7 -1.12 -1.37 1.13; Co(s) 0.17 -0.50 -0.22; Al(s) 1.15 -2.93 0.05; Al(s) 2.67 -0.55 0.17; Al(s) -2.42 -0.41 0.14; Co(s) -1.34 -2.80 -0.14"}, "run_times": ["a search for a fragment's poses with the learned potential PET-MAD (71 atoms): 376 s on 16 vCPUs (Intel Xeon).", "relaxations with a learned potential, and not DFT (71 atoms): 24 s on one shared H100.", "rev-vdW-DF2 relaxation of a slab, 3 runs (64 to 71 atoms): 17 to 149 s each on 16 vCPUs (AMD EPYC).", "rev-vdW-DF2 single point on a slab, with a search for lower electronic states, 3 runs (64 to 71 atoms): 11 to 1,027 s each on 16 vCPUs (AMD EPYC, Intel Xeon).", "r²SCAN+rVV10 single point on a slab, with a search for lower electronic states, 2 runs (64 to 71 atoms): 62 to 200 s each on 16 vCPUs (AMD EPYC, Intel Xeon).", "optB88-vdW single point on a slab, with a search for lower electronic states, 2 runs (64 to 71 atoms): 23 to 43 s each on 16 vCPUs (AMD EPYC, Intel Xeon).", "RPBE single point on a slab, with a search for lower electronic states, 2 runs (64 to 71 atoms): 15 to 30 s each on 16 vCPUs (AMD EPYC).", "rev-vdW-DF2 force constants of an adsorbate by finite differences in the DFT code, 2 runs (71 atoms): 161 to 483 s each on 16 vCPUs (AMD EPYC)."]}